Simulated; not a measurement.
{"formula": "NbNi4Rh", "space_group": "F-43m", "property": "magnetic ground state among collinear orders", "method": {"name": "r²SCAN", "program": "dft", "known_error": "On metals of V to Ni other than oxides and halides in our tests, it told rightly whether a magnet has a net moment or is an antiferromagnet in 82 of 96, made strong magnets' net moments 14% too large on average, and gave moments to 13 of 22 that have no magnetic order. Its competing phases and elements may have used any of our builds. Put on one zero, their energies agreed within 0.13 meV per atom in nine of ten, but about one magnetic run in fifty ended in another state."}, "notes": ["The moments are spins alone, and a site's is that within a sphere whose radius is about 0.4 of its atom's shortest bond.", "Moments that are too large can reverse the polarisation's sign, as they do in iron.", "In our tests r²SCAN made most magnetic metals' net moments too large, a few by over half. A weak moment can be several times too large, and even a large one may not be real."], "caution": "Some of these results are doubtful; see the notes after them.", "values": {"magnetic_order": "ferromagnetic", "kind_of_order_is_decided_in_this_method": true, "net_moment_μB_per_formula_unit": 1.8, "magnetisation_T": 0.29, "site_moments_μB": {"Nb": -0.12, "Ni": 0.43, "Rh": 0.46}, "spin_polarisation_at_fermi_level_percent": -22, "list_of_orders": [{"order": "parallel spins", "energy_meV_per_magnetic_atom": 0}, {"order": "spins opposed in half of the Ni–Ni pairs at 2.35 Å (0.2 μB on Rh)", "energy_meV_per_magnetic_atom": 12.1}, {"order": "spins opposed in 2/3 of the Ni–Ni pairs at 2.35 Å (0.3 μB on Ni and no moment on Rh)", "energy_meV_per_magnetic_atom": 13.8}, {"order": "no moments", "energy_meV_per_magnetic_atom": 13.8}]}, "structure": {"cell": {"a": 6.609}, "sites": [["Nb", "4a", 0, 0, 0], ["Ni", "16e", 0.6241, 0.6241, 0.6241], ["Rh", "4c", 0.25, 0.25, 0.25]], "relaxed_in": "r²SCAN", "starting_structure": "a calculated one from the Open Quantum Materials Database"}, "ground_state": {"method": "r²SCAN", "program": "dft", "energy_above_hull_meV_per_atom": 0}, "notes_on_the_results": {"notes": ["By their coarse meshes of k-points, the list's energies can be several meV off.", "The polarisation is averaged over about 0.1 eV, and is negative since it favours the minority spin.", "DFT often gives a metal weak moments that the real one lacks, so this one's may not be real.", "This is the lowest state found from 11 collinear starts. The list's distances and energies, per Ni or Rh atom, are from rougher runs with fewer k-points, on the structure relaxed from parallel spins. With the two compared states relaxed and with the full k-points, the best other state lies 12.0 meV per Ni or Rh atom higher.", "The ground state leaves out spin–orbit coupling, which is strong on Rh, and can change or remove the moments, and with them the order and any gap."]}}